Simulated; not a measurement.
{"formula": "Fe3C", "space_group": "Pnma", "property": "relaxed structure and ground state", "method": {"name": "vdW-DF-cx", "program": "VASP 6.6.1", "in_general": "The crystal is relaxed with density functional theory in VASP, a plane-wave PAW code, using vdW-DF-cx, a nonlocal van der Waals functional, with spin. DFT starts from a learned potential's guess (PET-MAD or PET-OMat) where that lies near the starting structure, and from the starting structure too where the guess goes far. A few collinear magnetic orders are tried wherever a moment survives, and the relaxation keeps the starting symmetry unless such an order lowers it. All this is at 0 K, for perfectly ordered crystals, without zero-point energy, spin–orbit coupling or a Hubbard U. VASP gives the energies, forces and stresses, and our own optimiser moves the atoms and the cell, with the stress corrected for the finite cutoff.", "caveats": ["This functional's exchange is a GGA's, which makes a magnetic insulator's gap far too narrow, or closes it. In our test rev-vdW-DF2 gave NiCl₂ 1.0 eV, where HSE06 gave 4.2."]}, "notes": ["This functional's exchange is a GGA's, which makes a magnetic insulator's gap far too narrow, or closes it. In our test rev-vdW-DF2 gave NiCl₂ 1.0 eV, where HSE06 gave 4.2."], "structure": {"cell": {"a": 4.969, "b": 6.666, "c": 4.408}, "sites": [["Fe", "4c", 0.0351, 0.25, 0.1604], ["Fe", "8d", 0.1787, 0.0674, 0.6666], ["C", "4c", 0.3788, 0.25, 0.9352]], "relaxed_in": "vdW-DF-cx", "starting_structure": "a measured one from the Crystallography Open Database", "before_relaxation": {"space_group": "Pnma", "cell": {"a": 5.092, "b": 6.741, "c": 4.527}, "sites": [["Fe", "4c", 0.0388, 0.25, 0.1578], ["Fe", "8d", 0.1834, 0.0689, 0.6656], ["C", "4c", 0.3764, 0.25, 0.9426]]}}, "values": {"volume_Å3_per_atom": 9.12, "density_g_per_cm3": 8.17, "formation_energy_eV_per_atom": -0.028, "band_gap_eV": 0.0, "magnetic_order": "ferromagnetic", "net_spin_moment_μB_per_formula_unit": 5.23, "largest_atomic_spin_moment_μB": 1.79}, "measured": ["Measured at an unlisted temperature: a = 5.092 Å, b = 6.741 Å and c = 4.527 Å (Fruchart et al., Journal of Solid State Chemistry, 1984; COD 1008725). The relaxed volume is 6.0% smaller. In the measured cell, the relaxed fractional coordinates put every atom within 0.04 Å of its measured place."], "notes_on_the_results": {"notes": ["Relaxed Fe₃C: space group Pnma, 16 atoms in the primitive cell, 9.12 Å³ per atom, 8.17 g/cm³", "Neighbours: Fe1 has 2 C at 1.94 and 1.98 Å (144° apart) and 12 Fe at 2.49 to 2.64 Å. Fe2 has 3 C (1 at 1.97, 1 at 1.98 and 1 at 2.37 Å, the nearest two 98° apart) and 11 Fe at 2.43 to 2.64 Å. C has 8 Fe (6 at 1.94 to 1.98 and 2 at 2.37 Å).", "Formation energy: −0.028 eV per atom, from ferromagnetic bcc Fe (space group Im-3m) and graphite (space group P6_3/mmc).", "Magnetism: ferromagnetic, with a net moment of 5.23 μB per formula unit (μ₀M = 1.670 T). The moments within atomic spheres, whose radii are about 0.4 of each atom's shortest bond and so grow with it, are Fe1 1.79, Fe2 1.66, C −0.12 μB.", "This is the lowest state found from 16 collinear starts. On the structure relaxed from parallel spins, rougher runs with fewer k-points give the states these energies in meV per Fe, by the share of pairs that are opposed: parallel, 0; none of Fe2–Fe2 at 2.43 Å, all at 2.48 Å and all of Fe1–Fe2 at 2.48 Å (1.0 to 1.4 μB on Fe), +69; none of Fe2–Fe2 at 2.43 Å, none at 2.48 Å and all of Fe1–Fe2 at 2.48 Å (1.2 μB on Fe), +76; all of Fe2–Fe2 at 2.43 Å, half at 2.48 Å and all of Fe1–Fe2 at 2.48 Å (0.6 to 1.3 μB on Fe), +84. With each relaxed and with the full k-points, the best other state lies 52 meV per Fe higher. The list leaves out further states, from +77 up.", "Band gap (vdW-DF-cx): none, so it is a metal. The density of states at the Fermi level, averaged over about 0.1 eV, is 0.87 per eV per atom. Its spin polarisation is 21%, in favour of the minority spin."]}, "run_times": {"this_calculation": ["VASP, vdW-DF-cx single point, 20 runs: from 60 s (16 atoms, 36 k-points, spin-polarised, light settings) to 42 min (32 atoms, 100 k-points, spin-polarised, light settings) on 32 vCPUs, summing to 2.9 h.", "The learned potential PET-OMat, finite-difference Hessian to precondition DFT's relaxation, 4 runs (16 atoms): 9 to 13 s each on 4 vCPUs (AMD EPYC), summing to 47 s.", "VASP, vdW-DF-cx relaxation, 4 runs (16 atoms, spin-polarised): from 13 min (144 k-points, 4 steps) to 28 min (320 k-points, 5 steps) on 32 vCPUs, summing to 82 min.", "VASP, vdW-DF-cx single point with band energies (16 atoms, 320 k-points, bands at 165 k-points, spin-polarised): 19 min on 32 vCPUs (AMD EPYC).", "Together these used 147 vCPU-hours."]}}